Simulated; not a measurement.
{"formula": "Fe5Co6Ir", "space_group": "Cmmm", "property": "plasma frequency and Fermi velocity", "method": {"name": "r²SCAN", "program": "The DFT code and BoltzTraP2 26.3.1", "known_error": "In our tests on 28 metals, its plasma frequencies missed the measured ones by 13% in the median and were mostly too high, most of all in the magnets Fe and FeSn, at 1.7 and 2.6 times the measured."}, "notes": ["BoltzTraP2 interpolated the bands from 4450 irreducible k-points. The sums over the Fermi surface are at 300 K, without spin–orbit coupling. The plasma frequency is Drude's, unscreened. All electrons are taken to have one mean free path λ, which isn't calculated. Correlations that make electrons heavier are left out.", "These are the figures of the magnetic order that is given, and can change much with that order.", "The remaining notes are on the crystal's structure and ground state.", "r²SCAN puts the magnetic metals Cr, Fe and Co too low in energy beside many of their compounds, so one that has been made can seem unstable, most of all where that element is among its competing phases.", "The magnetic orders were compared without spin–orbit coupling, which is strong on Ir, and can change which is lowest.", "r²SCAN can give a metal moments that are too large, or that the real one lacks, and can choose the wrong order."], "values": {"plasma_frequency_eV": 4.81, "rms_fermi_velocity_1e5_m_per_s": 4.46, "resistivity_times_mean_free_path_1e-16_ohm_m2": 12.4, "lowest_plasma_frequency_eV": 3.86, "highest_plasma_frequency_eV": 5.53, "resistivity_times_mean_free_path_along_best_axis_1e-16_ohm_m2": 9.75, "resistivity_times_mean_free_path_along_worst_axis_1e-16_ohm_m2": 19.1, "spin_polarisation_of_current_percent": 62}, "structure": {"cell": {"a": 4.035, "b": 12.123, "c": 5.751}, "sites": [["Fe", "2a", 0, 0, 0], ["Fe", "4i", 0, 0.333, 0], ["Fe", "4j", 0, 0.3354, 0.5], ["Co", "4l", 0, 0.5, 0.2385], ["Co", "8n", 0, 0.1696, 0.2465], ["Ir", "2d", 0, 0, 0.5]], "relaxed_in": "r²SCAN", "starting_structure": "a calculated one from the Alexandria database"}, "ground_state": {"method": "r²SCAN", "program": "dft", "energy_above_hull_meV_per_atom": 18, "magnetic_order": "ferromagnetic"}, "notes_on_the_results": {"notes": ["The plasma frequency is 5.53 eV along a, 4.88 along c and 3.86 along b, with a root mean square of 4.81.", "The resistivity times λ is 9.75 × 10⁻¹⁶ Ω m² along a, 11.5 along c and 19.1 along b, with a harmonic mean of 12.4.", "The mean plasma frequency is 4.33 eV for the majority spin and 2.09 eV for the minority spin, which add in squares. In these sums the two spins have 0.12 and 0.40 states per eV and atom, with root-mean-square velocities of 8.33 and 2.22 × 10⁵ m/s. With one relaxation time, the current's spin polarisation is 62%, in favour of the majority spin."]}, "run_times": {"this_property": ["r²SCAN single point with band energies, 34 runs (12 atoms, 576 k-points, spin-polarised): from 22 s (bands at 297 k-points) to 2.3 min (bands at 160 k-points) on 16 vCPUs, summing to 36 min.", "BoltzTraP2, band interpolation and Boltzmann transport, 4 runs (12 atoms): from 29 s (15 bands, 102 irreducible k-points) to 52 s (16 bands, 1,672 irreducible k-points) on 4 vCPUs (AMD EPYC), summing to 2.6 min.", "BoltzTraP2, band interpolation and Boltzmann transport (12 atoms, 16 bands, 4,450 irreducible k-points): 72 s on 32 vCPUs (AMD EPYC).", "Together these used 10 vCPU-hours."]}}